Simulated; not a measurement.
{"formula": "LiZnPO4·H2O", "space_group": "Pna2_1", "property": "Raman spectrum", "method": {"name": "harmonic modes at Γ, from force constants, Born charges and Raman tensors by perturbation theory in r²SCAN, with Placzek's formula for a powder's areas at 532 nm and 300 K, off resonance", "program": "The DFT code, with our own scripts for the modes, their symmetries and their areas", "known_error": "In our tests on 40 insulators, half of 110 measured Raman lines were met within 1.4%, and nine in ten within 7%; the line of largest area was the one that is measured strongest in 8 of 10 crystals (whose spectra we took from memory), and no efficiency was set against a measured one."}, "notes": ["Strongest means of largest area. Widths aren't calculated, and a narrow line may stand taller.", "Only a few kinds of bond are examined in naming a mode's motion, so it may also stretch others.", "Stability away from Γ wasn't calculated.", "The remaining notes are on the crystal's structure and ground state.", "The gap in r²SCAN is typically 20 to 30% too narrow, by our tests."], "structure": {"cell": {"a": 10.789, "b": 7.946, "c": 4.978}, "sites": [["Li", "4a", 0.1906, 0.1881, 0], ["Zn", "4a", 0.1237, 0.3786, 0.4998], ["H", "4a", -0.0168, 1.0039, 0.6118], ["H", "4a", 0.025, 0.8228, 0.5804], ["P", "4a", 0.1636, 0.5942, 0.9964], ["O", "4a", 0.0221, 0.0904, 0.9874], ["O", "4a", 0.0436, 0.6866, 0.9199], ["O", "4a", 0.1613, 0.4142, 0.8773], ["O", "4a", 0.1788, 0.5794, 0.3039], ["O", "4a", 0.2263, 0.1917, 0.3777]], "relaxed_in": "r²SCAN", "starting_structure": "a calculated one from the Materials Project"}, "values": {"lines_allowed_by_symmetry": 117, "strongest_line_cm-1": 3579, "strongest_line_percent_of_area": 19, "strongest_line_efficiency_1e-9_per_cm_per_sr": 33, "total_efficiency_1e-9_per_cm_per_sr": 170, "lines": [{"frequency_cm-1": 44, "symmetry": "A1", "area_percent_of_strongest": null, "kinetic_energy_and_motion": "O 45%, Zn 32%, P 16%"}, {"frequency_cm-1": 53, "symmetry": "B2", "area_percent_of_strongest": 8, "kinetic_energy_and_motion": "Zn 43%, O 37%, P 16%"}, {"frequency_cm-1": 79, "symmetry": "A2", "area_percent_of_strongest": 1, "kinetic_energy_and_motion": "O 80%; shifts H₂O groups"}, {"frequency_cm-1": 79, "symmetry": "A1", "area_percent_of_strongest": 11, "kinetic_energy_and_motion": "O 73%; shifts H₂O groups"}, {"frequency_cm-1": 86, "symmetry": "B2", "area_percent_of_strongest": 5, "kinetic_energy_and_motion": "O 66%, Zn 17%"}, {"frequency_cm-1": 89, "symmetry": "A2", "area_percent_of_strongest": "<1", "kinetic_energy_and_motion": "O 70%, Zn 24%; turns PO₄ groups"}, {"frequency_cm-1": 99, "symmetry": "A1", "area_percent_of_strongest": 7, "kinetic_energy_and_motion": "Zn 56%, O 28%"}, {"frequency_cm-1": 103, "symmetry": "B1", "area_percent_of_strongest": "<1", "kinetic_energy_and_motion": "O 64%, Zn 28%"}, {"frequency_cm-1": 106, "symmetry": "B1", "area_percent_of_strongest": "<1", "kinetic_energy_and_motion": "O 69%, Zn 16%"}, {"frequency_cm-1": 109, "symmetry": "A2", "area_percent_of_strongest": "<1", "kinetic_energy_and_motion": "Zn 52%, O 34%"}, {"frequency_cm-1": 113, "symmetry": "B1", "area_percent_of_strongest": "<1", "kinetic_energy_and_motion": "O 67%, Zn 19%"}, {"frequency_cm-1": 115, "symmetry": "A1", "area_percent_of_strongest": 13, "kinetic_energy_and_motion": "O 65%, Zn 18%"}, {"frequency_cm-1": 121, "symmetry": "B2", "area_percent_of_strongest": "<1", "kinetic_energy_and_motion": "O 64%, Zn 24%"}, {"frequency_cm-1": 126, "symmetry": "A2", "area_percent_of_strongest": "<1", "kinetic_energy_and_motion": "O 62%, Zn 23%"}, {"frequency_cm-1": 131, "symmetry": "A1", "area_percent_of_strongest": 7, "kinetic_energy_and_motion": "O 80%"}, {"frequency_cm-1": 132, "symmetry": "B1", "area_percent_of_strongest": "<1", "kinetic_energy_and_motion": "Zn 52%, O 37%"}, {"frequency_cm-1": 134, "symmetry": "B2", "area_percent_of_strongest": 4, "kinetic_energy_and_motion": "O 82%; shifts H₂O groups"}, {"frequency_cm-1": 136, "symmetry": "A2", "area_percent_of_strongest": "<1", "kinetic_energy_and_motion": "Zn 43%, O 41%"}, {"frequency_cm-1": 139, "symmetry": "A2", "area_percent_of_strongest": 4, "kinetic_energy_and_motion": "O 53%, Zn 26%"}, {"frequency_cm-1": 157, "symmetry": "B1", "area_percent_of_strongest": "<1", "kinetic_energy_and_motion": "O 57%, Zn 30%"}, {"frequency_cm-1": 169, "symmetry": "B2", "area_percent_of_strongest": "<1", "kinetic_energy_and_motion": "O 54%, Zn 33%"}, {"frequency_cm-1": 173, "symmetry": "B2", "area_percent_of_strongest": 2, "kinetic_energy_and_motion": "O 73%"}, {"frequency_cm-1": 181, "symmetry": "B1", "area_percent_of_strongest": 5, "kinetic_energy_and_motion": "O 66%, Zn 17%"}, {"frequency_cm-1": 182, "symmetry": "A1", "area_percent_of_strongest": 29, "kinetic_energy_and_motion": "O 71%, H 16%"}, {"frequency_cm-1": 186, "symmetry": "A2", "area_percent_of_strongest": 5, "kinetic_energy_and_motion": "O 56%, Zn 20%, H 17%"}, {"frequency_cm-1": 194, "symmetry": "A1", "area_percent_of_strongest": "<1", "kinetic_energy_and_motion": "O 83%; shifts H₂O groups"}, {"frequency_cm-1": 199, "symmetry": "A2", "area_percent_of_strongest": "<1", "kinetic_energy_and_motion": "O 80%; shifts H₂O groups"}, {"frequency_cm-1": 217, "symmetry": "B1", "area_percent_of_strongest": "<1", "kinetic_energy_and_motion": "O 68%, Zn 21%"}, {"frequency_cm-1": 225, "symmetry": "B2", "area_percent_of_strongest": 2, "kinetic_energy_and_motion": "O 76%"}, {"frequency_cm-1": 226, "symmetry": "A1", "area_percent_of_strongest": 8, "kinetic_energy_and_motion": "O 43%, Zn 28%, H 24%"}, {"frequency_cm-1": 227, "symmetry": "A2", "area_percent_of_strongest": "<1", "kinetic_energy_and_motion": "O 55%, H 26%"}, {"frequency_cm-1": 229, "symmetry": "B1", "area_percent_of_strongest": "<1", "kinetic_energy_and_motion": "O 81%; shifts H₂O groups"}, {"frequency_cm-1": 233, "symmetry": "A1", "area_percent_of_strongest": 3, "kinetic_energy_and_motion": "O 36%, Zn 28%, H 28%"}, {"frequency_cm-1": 234, "symmetry": "B2", "area_percent_of_strongest": "<1", "kinetic_energy_and_motion": "O 59%, Zn 29%"}, {"frequency_cm-1": 236, "symmetry": "A2", "area_percent_of_strongest": 2, "kinetic_energy_and_motion": "H 35%, O 35%, Zn 15%"}, {"frequency_cm-1": 254, "symmetry": "B1", "area_percent_of_strongest": "<1", "kinetic_energy_and_motion": "O 62%"}, {"frequency_cm-1": 263, "symmetry": "A2", "area_percent_of_strongest": 2, "kinetic_energy_and_motion": "O 52%, Zn 31%"}, {"frequency_cm-1": 268, "symmetry": "B2", "area_percent_of_strongest": 3, "kinetic_energy_and_motion": "O 50%, Zn 36%"}, {"frequency_cm-1": 276, "symmetry": "A1", "area_percent_of_strongest": 2, "kinetic_energy_and_motion": "O 52%, Zn 26%"}, {"frequency_cm-1": 289, "symmetry": "B1", "area_percent_of_strongest": 1, "kinetic_energy_and_motion": "O 61%, Zn 18%"}, {"frequency_cm-1": 297, "symmetry": "B2", "area_percent_of_strongest": 3, "kinetic_energy_and_motion": "O 62%, Zn 22%"}, {"frequency_cm-1": 299, "symmetry": "A1", "area_percent_of_strongest": 8, "kinetic_energy_and_motion": "O 50%, Zn 23%, P 16%"}, {"frequency_cm-1": 299, "symmetry": "A2", "area_percent_of_strongest": "<1", "kinetic_energy_and_motion": "O 61%, P 23%"}, {"frequency_cm-1": 351, "symmetry": "A2", "area_percent_of_strongest": "<1", "kinetic_energy_and_motion": "O 65%"}, {"frequency_cm-1": 360, "symmetry": "A1", "area_percent_of_strongest": 15, "kinetic_energy_and_motion": "O 74%"}, {"frequency_cm-1": 361, "symmetry": "B1", "area_percent_of_strongest": 2, "kinetic_energy_and_motion": "O 61%, Zn 21%"}, {"frequency_cm-1": 370, "symmetry": "B2", "area_percent_of_strongest": 3, "kinetic_energy_and_motion": "O 62%, Li 25%"}, {"frequency_cm-1": 378, "symmetry": "B2", "area_percent_of_strongest": 19, "kinetic_energy_and_motion": "O 50%, H 39%"}, {"frequency_cm-1": 379, "symmetry": "B1", "area_percent_of_strongest": 10, "kinetic_energy_and_motion": "H 58%, O 21%; turns H₂O groups"}, {"frequency_cm-1": 389, "symmetry": "A1", "area_percent_of_strongest": 12, "kinetic_energy_and_motion": "O 63%, Li 33%"}, {"frequency_cm-1": 391, "symmetry": "A2", "area_percent_of_strongest": "<1", "kinetic_energy_and_motion": "O 69%, Li 23%; bends PO₄ groups"}, {"frequency_cm-1": 398, "symmetry": "B1", "area_percent_of_strongest": 2, "kinetic_energy_and_motion": "O 57%, Li 37%"}, {"frequency_cm-1": 407, "symmetry": "B2", "area_percent_of_strongest": 12, "kinetic_energy_and_motion": "H 40%, Li 29%, O 22%"}, {"frequency_cm-1": 414, "symmetry": "A2", "area_percent_of_strongest": "<1", "kinetic_energy_and_motion": "Li 63%, O 29%"}, {"frequency_cm-1": 418, "symmetry": "A1", "area_percent_of_strongest": 1, "kinetic_energy_and_motion": "Li 62%, O 32%"}, {"frequency_cm-1": 427, "symmetry": "B1", "area_percent_of_strongest": "<1", "kinetic_energy_and_motion": "Li 49%, H 24%, O 23%"}, {"frequency_cm-1": 437, "symmetry": "B2", "area_percent_of_strongest": "<1", "kinetic_energy_and_motion": "Li 44%, O 40%"}, {"frequency_cm-1": 455, "symmetry": "B2", "area_percent_of_strongest": "<1", "kinetic_energy_and_motion": "Li 66%, O 29%"}, {"frequency_cm-1": 461, "symmetry": "A1", "area_percent_of_strongest": 6, "kinetic_energy_and_motion": "Li 70%, O 25%"}, {"frequency_cm-1": 469, "symmetry": "B1", "area_percent_of_strongest": "<1", "kinetic_energy_and_motion": "Li 70%, O 23%"}, {"frequency_cm-1": 475, "symmetry": "A2", "area_percent_of_strongest": "<1", "kinetic_energy_and_motion": "Li 65%, O 29%"}, {"frequency_cm-1": 480, "symmetry": "A1", "area_percent_of_strongest": "<1", "kinetic_energy_and_motion": "Li 55%, O 33%"}, {"frequency_cm-1": 486, "symmetry": "B2", "area_percent_of_strongest": "<1", "kinetic_energy_and_motion": "Li 53%, O 38%"}, {"frequency_cm-1": 487, "symmetry": "B1", "area_percent_of_strongest": "<1", "kinetic_energy_and_motion": "Li 47%, O 39%"}, {"frequency_cm-1": 494, "symmetry": "A2", "area_percent_of_strongest": "<1", "kinetic_energy_and_motion": "Li 60%, O 24%"}, {"frequency_cm-1": 513, "symmetry": "B1", "area_percent_of_strongest": "<1", "kinetic_energy_and_motion": "O 81%; bends PO₄ groups"}, {"frequency_cm-1": 522, "symmetry": "A1", "area_percent_of_strongest": 14, "kinetic_energy_and_motion": "O 81%; bends PO₄ groups"}, {"frequency_cm-1": 523, "symmetry": "A2", "area_percent_of_strongest": "<1", "kinetic_energy_and_motion": "O 83%; bends PO₄ groups"}, {"frequency_cm-1": 531, "symmetry": "B2", "area_percent_of_strongest": 2, "kinetic_energy_and_motion": "O 69%, Li 21%; bends PO₄ groups"}, {"frequency_cm-1": 553, "symmetry": "B2", "area_percent_of_strongest": "<1", "kinetic_energy_and_motion": "O 64%, P 30%; bends PO₄ groups"}, {"frequency_cm-1": 557, "symmetry": "B1", "area_percent_of_strongest": "<1", "kinetic_energy_and_motion": "O 64%, P 27%; bends PO₄ groups"}, {"frequency_cm-1": 565, "symmetry": "A1", "area_percent_of_strongest": 5, "kinetic_energy_and_motion": "O 68%, P 25%; bends PO₄ groups"}, {"frequency_cm-1": 581, "symmetry": "A2", "area_percent_of_strongest": 1, "kinetic_energy_and_motion": "O 66%, P 21%; bends PO₄ groups"}, {"frequency_cm-1": 606, "symmetry": "A1", "area_percent_of_strongest": 2, "kinetic_energy_and_motion": "O 73%, P 22%; bends PO₄ groups"}, {"frequency_cm-1": 607, "symmetry": "B2", "area_percent_of_strongest": "<1", "kinetic_energy_and_motion": "O 72%, P 21%; bends PO₄ groups"}, {"frequency_cm-1": 610, "symmetry": "A2", "area_percent_of_strongest": "<1", "kinetic_energy_and_motion": "O 68%; bends PO₄ groups"}, {"frequency_cm-1": 613, "symmetry": "B1", "area_percent_of_strongest": "<1", "kinetic_energy_and_motion": "O 74%, P 19%; bends PO₄ groups"}, {"frequency_cm-1": 625, "symmetry": "B2", "area_percent_of_strongest": "<1", "kinetic_energy_and_motion": "O 73%, P 21%; bends PO₄ groups"}, {"frequency_cm-1": 627, "symmetry": "A1", "area_percent_of_strongest": 2, "kinetic_energy_and_motion": "O 67%, P 19%; bends PO₄ groups"}, {"frequency_cm-1": 627, "symmetry": "A2", "area_percent_of_strongest": "<1", "kinetic_energy_and_motion": "O 67%, P 17%; bends PO₄ groups"}, {"frequency_cm-1": 633, "symmetry": "B1", "area_percent_of_strongest": "<1", "kinetic_energy_and_motion": "O 70%, P 16%; bends PO₄ groups"}, {"frequency_cm-1": 660, "symmetry": "B2", "area_percent_of_strongest": "<1", "kinetic_energy_and_motion": "H 85%; turns H₂O groups"}, {"frequency_cm-1": 661, "symmetry": "A1", "area_percent_of_strongest": 1, "kinetic_energy_and_motion": "H 81%; turns H₂O groups"}, {"frequency_cm-1": 664, "symmetry": "B1", "area_percent_of_strongest": 1, "kinetic_energy_and_motion": "H 75%; turns H₂O groups"}, {"frequency_cm-1": 666, "symmetry": "A2", "area_percent_of_strongest": "<1", "kinetic_energy_and_motion": "H 79%; turns H₂O groups"}, {"frequency_cm-1": 704, "symmetry": "A1", "area_percent_of_strongest": 1, "kinetic_energy_and_motion": "H 85%; turns H₂O groups"}, {"frequency_cm-1": 716, "symmetry": "A2", "area_percent_of_strongest": 1, "kinetic_energy_and_motion": "H 73%, O 16%; turns H₂O groups"}, {"frequency_cm-1": 780, "symmetry": "B2", "area_percent_of_strongest": "<1", "kinetic_energy_and_motion": "H 85%; turns H₂O groups"}, {"frequency_cm-1": 787, "symmetry": "B1", "area_percent_of_strongest": 1, "kinetic_energy_and_motion": "H 87%; turns H₂O groups"}, {"frequency_cm-1": 970, "symmetry": "B2", "area_percent_of_strongest": 16, "kinetic_energy_and_motion": "O 96%; stretches P–O symmetrically"}, {"frequency_cm-1": 971, "symmetry": "A1", "area_percent_of_strongest": 64, "kinetic_energy_and_motion": "O 95%; stretches P–O"}, {"frequency_cm-1": 971, "symmetry": "A2", "area_percent_of_strongest": "<1", "kinetic_energy_and_motion": "O 97%; stretches P–O symmetrically"}, {"frequency_cm-1": 973, "symmetry": "B1", "area_percent_of_strongest": "<1", "kinetic_energy_and_motion": "O 96%; stretches P–O symmetrically"}, {"frequency_cm-1": 1001, "symmetry": "A1", "area_percent_of_strongest": 2, "kinetic_energy_and_motion": "O 60%, P 40%; stretches P–O antisymmetrically"}, {"frequency_cm-1": 1007, "symmetry": "B2", "area_percent_of_strongest": 3, "kinetic_energy_and_motion": "O 59%, P 40%; stretches P–O antisymmetrically"}, {"frequency_cm-1": 1017, "symmetry": "A2", "area_percent_of_strongest": "<1", "kinetic_energy_and_motion": "O 60%, P 40%; stretches P–O antisymmetrically"}, {"frequency_cm-1": 1023, "symmetry": "B1", "area_percent_of_strongest": 1, "kinetic_energy_and_motion": "O 60%, P 40%; stretches P–O antisymmetrically"}, {"frequency_cm-1": 1035, "symmetry": "B2", "area_percent_of_strongest": 2, "kinetic_energy_and_motion": "O 62%, P 38%; stretches P–O antisymmetrically"}, {"frequency_cm-1": 1040, "symmetry": "A1", "area_percent_of_strongest": 12, "kinetic_energy_and_motion": "O 64%, P 36%; stretches P–O antisymmetrically"}, {"frequency_cm-1": 1040, "symmetry": "B1", "area_percent_of_strongest": 4, "kinetic_energy_and_motion": "O 58%, P 42%; stretches P–O antisymmetrically"}, {"frequency_cm-1": 1042, "symmetry": "A2", "area_percent_of_strongest": "<1", "kinetic_energy_and_motion": "O 60%, P 39%; stretches P–O antisymmetrically"}, {"frequency_cm-1": 1046, "symmetry": "A1", "area_percent_of_strongest": "<1", "kinetic_energy_and_motion": "O 57%, P 42%; stretches P–O antisymmetrically"}, {"frequency_cm-1": 1116, "symmetry": "B1", "area_percent_of_strongest": "<1", "kinetic_energy_and_motion": "O 60%, P 39%; stretches P–O antisymmetrically"}, {"frequency_cm-1": 1131, "symmetry": "B2", "area_percent_of_strongest": "<1", "kinetic_energy_and_motion": "O 58%, P 38%; stretches P–O antisymmetrically"}, {"frequency_cm-1": 1144, "symmetry": "A2", "area_percent_of_strongest": 8, "kinetic_energy_and_motion": "O 59%, P 40%; stretches P–O antisymmetrically"}, {"frequency_cm-1": 1652, "symmetry": "A1", "area_percent_of_strongest": 2, "kinetic_energy_and_motion": "H 93%; bends H₂O groups"}, {"frequency_cm-1": 1653, "symmetry": "A2", "area_percent_of_strongest": "<1", "kinetic_energy_and_motion": "H 93%; bends H₂O groups"}, {"frequency_cm-1": 1663, "symmetry": "B1", "area_percent_of_strongest": "<1", "kinetic_energy_and_motion": "H 92%; bends H₂O groups"}, {"frequency_cm-1": 1664, "symmetry": "B2", "area_percent_of_strongest": "<1", "kinetic_energy_and_motion": "H 93%; bends H₂O groups"}, {"frequency_cm-1": 3579, "symmetry": "A1", "area_percent_of_strongest": 100, "kinetic_energy_and_motion": "H 96%; stretches O–H symmetrically"}, {"frequency_cm-1": 3580, "symmetry": "A2", "area_percent_of_strongest": "<1", "kinetic_energy_and_motion": "H 96%; stretches O–H symmetrically"}, {"frequency_cm-1": 3618, "symmetry": "B1", "area_percent_of_strongest": 4, "kinetic_energy_and_motion": "H 96%; stretches O–H"}, {"frequency_cm-1": 3620, "symmetry": "B2", "area_percent_of_strongest": 3, "kinetic_energy_and_motion": "H 96%; stretches O–H"}, {"frequency_cm-1": 3646, "symmetry": "A1", "area_percent_of_strongest": 8, "kinetic_energy_and_motion": "H 93%; stretches O–H antisymmetrically"}, {"frequency_cm-1": 3648, "symmetry": "A2", "area_percent_of_strongest": 6, "kinetic_energy_and_motion": "H 93%; stretches O–H antisymmetrically"}, {"frequency_cm-1": 3648, "symmetry": "B2", "area_percent_of_strongest": 17, "kinetic_energy_and_motion": "H 93%; stretches O–H antisymmetrically"}, {"frequency_cm-1": 3650, "symmetry": "B1", "area_percent_of_strongest": 2, "kinetic_energy_and_motion": "H 93%; stretches O–H antisymmetrically"}], "optical_modes_by_where_symmetry_allows_them": {"Raman": "30A2", "Raman and infrared": "29A1 + 29B1 + 29B2"}, "mean_electronic_permittivity": 2.46}, "ground_state": {"method": "r²SCAN", "program": "dft", "energy_above_hull_meV_per_atom": 11, "magnetic_order": "none"}, "notes_on_the_results": {"notes": ["Its lines under 50 cm⁻¹ aren't counted among the strongest, in the shares or in the efficiencies. They lie close to the laser's own line, and their areas go nearly as the inverse square of an unsure frequency. As calculated, and in percent of the strongest line above 50 cm⁻¹, the area is 17 at 44 cm⁻¹.", "In the vibration at 3579 cm⁻¹, with the largest move of an atom taken as 0.1 Å, the first-order changes of length include +0.06 to +0.10 Å for O–H (0.97 Å long).", "For the three strongest lines above 50 cm⁻¹, the sites with at least 15% of the kinetic energy are: H1 (73%) and H2 (23%) in the A1 line at 3579 cm⁻¹; O4 (37%), O3 (31%) and O2 (16%) in the A1 line at 971 cm⁻¹; O4 (27%) and O1 (24%) in the A1 line at 182 cm⁻¹. An element's sites are numbered in the structure's order.", "Polar modes are given at their transverse frequencies, with only the Raman area that is scattered within about 15 cm⁻¹ of those. Their longitudinal and oblique waves scatter at other frequencies, up to 3662 cm⁻¹, and are left out of the lines, the total and the shares.", "The remaining notes are on the crystal's structure and ground state.", "Another structure of this formula, a measured one (COD 7028168) in space group Pca2_1, lies 5 meV per atom below the crystal."]}, "run_times": {"this_property": ["r²SCAN DFPT Γ-point phonons, permittivity and Born charges with their ground state (40 atoms, 45 k-points, further k-points of its own for the field's response): 7.8 min on 16 vCPUs (Intel Xeon).", "r²SCAN DFPT Raman tensors and χ⁽²⁾ with their ground state (40 atoms, 16 k-points, 30-point k-mesh for the density and further k-points of its own for the field's response): 1.8 min on 16 vCPUs (AMD EPYC).", "Together these used 2.6 vCPU-hours."]}}